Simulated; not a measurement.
{"formula": "C2H5IN6PbS", "space_group": "P2_1/c", "property": "refractive index and optical absorption", "method": {"name": "r²SCAN with spin–orbit coupling, by independent particles, with the shift that would give HSE06's gap without the coupling, and without excitons, local fields or phonons", "program": "dft", "known_error": "In our tests it missed 15 measured gaps of compounds of Tl, Pb or Bi by 0.4 eV on average, mostly too low, and eight refractive indices were 4% too high."}, "notes": ["Each transition is smeared by 0.1 eV, which limits how well an onset is placed.", "Local fields would lower the index and the absorption most for light polarised perpendicular to its layers. In our tests on four layered semiconductors, that index less the one within the layers was 0.2 to 0.6 too high, so a large birefringence may be half the real one, and a small one many times too small or of the wrong sign.", "In our tests on five halides of Tl or Pb, HSE06's gap with the coupling was 0.4 to 1.0 eV narrower than the measured one.", "The remaining notes are on the crystal's structure and ground state.", "Without spin–orbit coupling, the gap in r²SCAN+rVV10 of a halide of Tl or Pb is typically about 10% too narrow.", "With spin–orbit coupling a gap in r²SCAN+rVV10 is usually too narrow, so it needn't be nearer the real one than the gap without."], "caution": "The crystal's structure or ground state is in some doubt; see the notes after the results.", "values": {"refractive_index_at_long_wavelengths": 2.05, "electronic_permittivity": 4.2, "refractive_index_at_589_nm": 2.15, "refractive_index_at_589_nm_by_polarisation": {"at 32° from c": 2.08, "along b": 2.14, "at 48° from a": 2.22}, "birefringence_at_long_wavelengths": 0.09, "birefringence_at_589_nm": 0.144, "abbe_number": 14, "onset_of_direct_absorption_at_1_per_μm_eV": 3.52, "onset_above_band_gap_eV": 0.04, "onset_of_direct_absorption_at_10_per_μm_eV": 3.66, "direct_absorption_at_589_nm_per_μm": 0, "efficiency_of_an_ideal_solar_cell_0.5_μm_thick_by_direct_absorption_percent": 1.1}, "structure": {"cell": {"a": 10.174, "b": 11.597, "c": 7.673, "beta": 106.68}, "sites": [["Pb", "4e", 0.1493, 0.159, 0.4263], ["C", "4e", 0.1056, 0.7373, 0.9229], ["C", "4e", 0.2493, 0.6076, 0.8789], ["N", "4e", 0.0604, 0.6343, 0.9523], ["N", "4e", 0.1522, 0.5523, 0.9271], ["N", "4e", 0.2257, 0.7223, 0.8753], ["N", "4e", 0.3054, 0.6959, 0.3191], ["N", "4e", 0.3544, 0.0589, 0.3151], ["N", "4e", 0.3639, 0.5611, 0.8506], ["H", "4e", 0.3386, 0.0734, 0.1789], ["H", "4e", 0.2433, 0.6268, 0.2719], ["H", "4e", 0.3812, 0.6681, 0.4304], ["H", "4e", 0.4457, 0.0951, 0.3837], ["H", "4e", 0.412, 0.6094, 0.7756], ["S", "4e", 0.032, 0.6315, 0.436], ["I", "4e", 0.3623, 0.1225, 0.8366]], "relaxed_in": "r²SCAN+rVV10", "starting_structure": "a measured one from the Crystallography Open Database"}, "ground_state": {"method": "r²SCAN+rVV10", "program": "dft", "energy_above_hull_meV_per_atom": 256, "magnetic_order": "none"}, "notes_on_the_results": {"notes": ["Every transition is moved up by 0.54 eV, which without the coupling would make the least direct gap 3.90 eV, as in HSE06. The coupling narrows r²SCAN's least direct gap by 0.38 eV, to 2.98 eV, which the shift makes 3.52 eV. It narrows r²SCAN's band gap by 0.39 eV, and the same change turns the 3.87 eV in HSE06 into 3.48 eV.", "The polarisations' onsets lie close together: their spread, from where one reaches 1 per μm to where all do, is 0.06 eV.", "Up to 11 eV, the mean ε₂, smoothed by 0.1 eV, has peaks of 3.8 at 3.9 eV, 3.4 at 4.7 eV and 4.6 at 6.1 eV.", "Without the coupling, by the same functional and shift, absorption would reach 1 per μm at 3.90 eV, which is 0.03 eV above its band gap of 3.87 eV; the spread between polarisations would be 0.22 eV; the index at 589 nm would be 2.10; the Abbe number would be 17.4; a film's efficiency would be 0.1%.", "The remaining notes are on the crystal's structure and ground state.", "The ground state's band edges weren't searched for again with spin–orbit coupling, so its gap with that may be too wide."]}, "run_times": {"this_property": ["r²SCAN single point, 2 runs (64 atoms): 8 s (12 k-points) and 22 s (48 k-points) on 16 vCPUs (AMD EPYC).", "r²SCAN single point with band energies, 4 runs (64 atoms, 12 k-points): from 13 s (bands at 10 k-points) to 38 s (bands at 59 k-points) on 16 vCPUs (AMD EPYC), summing to 95 s.", "HSE06 single point with band energies (64 atoms, 6 k-points, bands at 8 k-points): 29 s on 32 vCPUs (AMD EPYC).", "r²SCAN+SOC single point with band energies (64 atoms, 12 k-points, with a search for the band edges over many further k-points): 48 s on 16 vCPUs (AMD EPYC).", "r²SCAN+SOC single point with independent-particle optics (64 atoms, 20 k-points, 160-point k-mesh for the optics, 694 bands): 15 min on 16 vCPUs (AMD EPYC).", "r²SCAN single point with independent-particle optics, 2 runs (64 atoms, 20 k-points, 347 bands): 61 s (10-point k-mesh for the optics, k·p interpolation between the k-points) and 1.7 min (160-point k-mesh for the optics) on 16 vCPUs (AMD EPYC).", "Together these used 5.7 vCPU-hours."]}}